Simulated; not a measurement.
{"formula": "Ti2Ni2RhPtAl2", "space_group": "P-4m2", "property": "orbital make-up of the electronic states", "method": {"name": "r²SCAN, with Löwdin's projections of the states", "program": "our DFT code", "known_error": "In our tests on 61 crystals, our DFT code and VASP agreed within 0.05 eV on a centre and 1 point on a share nine times in ten, but another choice of orbitals often changes a share by 10 to 60% of itself, and typically moves a centre by 0.1 eV, or by 0.3 for an early metal's d and 0.7 for a metal's p."}, "notes": ["Our DFT code projects the states on free atoms' orbitals, made orthogonal by Löwdin's method, and our own script averages over energy, so counts and shares are approximate.", "A shell's centre is the mean energy of the middle 80% of its filled states, over all its element's atoms, and its marks are the means around their 10% and 90% points. Its count includes its share of the bonds, so a formally empty shell has one too.", "Energies are from the Fermi level, and states are counted down to −12 eV, or −17 for Ti 3d and Al 3p. A shell may have gaps between its marks, so its centre is a mean and needn't be a level. Weight in a distant band can pull a mark far out, and the centre too.", "Densities of states are of both spins, and are converged to about 5%, except beside narrow peaks and in dips. Those at the Fermi level are averaged over about 0.1 eV, so beside a steep edge they take in its tail.", "The rest of the states lies in shells that aren't named, such as most elements' outer s, or in no orbital, as between the atoms. Most metals' empty p shells aren't projected on, so their neighbours' counts and shares take in part of that weight.", "These states are calculated without spin–orbit coupling, which would split Pt 5d."], "caution": "The crystal's structure or ground state is in some doubt; see the notes after the results.", "values": {"filled_shells": {"Ti 3d": {"electrons_per_atom": 2.8, "centre_eV": -2.74, "lower_mark_eV": -5.6, "upper_mark_eV": -0.4}, "Ni 3d": {"electrons_per_atom": 8.8, "centre_eV": -2.38, "lower_mark_eV": -3.9, "upper_mark_eV": -1.1}, "Rh 4d": {"electrons_per_atom": 8.4, "centre_eV": -3.52, "lower_mark_eV": -5.1, "upper_mark_eV": -1.7}, "Pt 5d": {"electrons_per_atom": 8.9, "centre_eV": -4.7, "lower_mark_eV": -6.1, "upper_mark_eV": -2.5}, "Al 3p": {"electrons_per_atom": 2.6, "centre_eV": -3.84, "lower_mark_eV": -6.6, "upper_mark_eV": -0.9}}, "states_at_the_fermi_level_per_eV_per_atom": 0.36, "mean_states_per_eV_per_atom_in_ranges_from_the_fermi_level": {"−1.5 to 0 eV": 0.48, "−0.3 to 0 eV": 0.59, "0 to 0.3 eV": 0.55, "0 to 1.5 eV": 0.88}, "shares_at_the_fermi_level_percent": {"Ti 3d": 33, "Ni 3d": 33, "Al 3p": 11, "Rh 4d": 10, "Pt 5d": 6, "the rest": 8}, "states_at_the_fermi_level_per_eV_per_atom_of_its_element": {"Ti 3d": 0.47, "Ni 3d": 0.47, "Rh 4d": 0.29, "Pt 5d": 0.16, "Al 3p": 0.16}}, "structure": {"cell": {"a": 4.196, "c": 6.209}, "sites": [["Ti", "2g", 0, 0.5, 0.2442], ["Ni", "1a", 0, 0, 0], ["Ni", "1c", 0.5, 0.5, 0.5], ["Rh", "1b", 0.5, 0.5, 0], ["Pt", "1d", 0, 0, 0.5], ["Al", "2g", 0, 0.5, 0.7529]], "relaxed_in": "r²SCAN", "starting_structure": "a calculated one from the Open Quantum Materials Database"}, "ground_state": {"method": "r²SCAN", "program": "our DFT code", "energy_above_hull_meV_per_atom": 30, "magnetic_order": "antiferromagnetic"}, "notes_on_the_results": {"notes": ["Within 1.5 eV of the Fermi level the density of states, per eV and atom and averaged over about 0.1 eV, is highest (1.80) at +1.40 eV. Within 1.5 eV of the Fermi level it is lowest (0.19) at −1.15 eV.", "The remaining notes are on the crystal's structure and ground state.", "Only some starts reach its moments, and DFT often gives such a metal moments that the real one lacks, so this one's may not be real.", "In its magnetic order, a distortion shifts atoms by up to 0.01 Å, which is averaged out in the structure that is given."]}, "run_times": {"this_property": ["Our DFT code, r²SCAN single point with density of states (16 atoms, 270 k-points, 1,408-point k-mesh for the density of states, spin-polarised): 2.8 min on 16 vCPUs (AMD EPYC)."]}}